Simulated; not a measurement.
{"formula": "RbGdAgTe3", "space_group": "Cmcm", "property": "orbital make-up of the electronic states", "method": {"name": "r²SCAN+rVV10, with Löwdin's projections of the states", "program": "our DFT code", "known_error": "In our tests on 61 crystals, our DFT code and VASP agreed within 0.05 eV on a centre and 1 point on a share nine times in ten, but another choice of orbitals often changes a share by 10 to 60% of itself, and typically moves a centre by 0.1 eV, or by 0.3 for an early metal's d and 0.7 for a metal's p."}, "notes": ["Our DFT code projects the states on free atoms' orbitals, made orthogonal by Löwdin's method, and our own script averages over energy, so counts and shares are approximate.", "A shell's centre is the mean energy of the middle 80% of its filled states, over all its element's atoms, and its marks are the means around their 10% and 90% points. Its count includes its share of the bonds, so a formally empty shell has one too.", "r²SCAN puts Gd's filled 4f states about 3 eV too high, and its empty ones too low.", "Energies are from the Fermi level, and states are counted down to −12 eV, or −17 for Rb 4p, Gd 5d, Te 5s and Te 5p. A shell may have gaps between its marks, so its centre is a mean and needn't be a level. Weight in a distant band can pull a mark far out, and the centre too.", "Densities of states are of both spins, and are converged to about 5%, except beside narrow peaks and in dips. Those at the Fermi level are averaged over about 0.1 eV, so beside a steep edge they take in its tail.", "The empty d shell of Rb isn't projected on, though those of Ca, Sr and Ba are. So the other atoms' figures take in part of that weight, and can read up to about a fifth higher than they would beside one of those three.", "The rest of the states lies in shells that aren't named, such as most elements' outer s, or in no orbital, as between the atoms. Most metals' empty p shells aren't projected on, so their neighbours' counts and shares take in part of that weight.", "The d shell of Gd is wide enough to take in part of the neighbours' states, so its weight in the filled states and at the Fermi level can be too high.", "These states are calculated without spin–orbit coupling, which would split Gd 4f, Rb 4p and Te 5p."], "caution": "The crystal's structure or ground state is in some doubt; see the notes after the results.", "structure": {"cell": {"a": 4.323, "b": 16.517, "c": 11.37}, "sites": [["Rb", "4c", 0, 0.2475, 0.25], ["Ag", "4c", 0, 0.5337, 0.25], ["Gd", "4a", 0, 0, 0], ["Te", "4c", 0, 0.9253, 0.25], ["Te", "8f", 0, 0.3701, 0.5513]], "relaxed_in": "r²SCAN+rVV10", "starting_structure": "a calculated one from the Open Quantum Materials Database"}, "values": {"filled_shells": {"Rb 4p": {"electrons_per_atom": 6.0, "centre_eV": -10.84, "lower_mark_eV": -11.1, "upper_mark_eV": -10.3}, "Ag 4d": {"electrons_per_atom": 9.8, "centre_eV": -4.05, "lower_mark_eV": -4.4, "upper_mark_eV": -2.5}, "Gd 5d": {"electrons_per_atom": 2.0, "centre_eV": null, "lower_mark_eV": null, "upper_mark_eV": -0.7}, "Gd 4f": {"electrons_per_atom": 7.1, "centre_eV": -4.84, "lower_mark_eV": -4.9, "upper_mark_eV": -4.8}, "Te 5s": {"electrons_per_atom": 1.8, "centre_eV": -10.23, "lower_mark_eV": -11.0, "upper_mark_eV": -8.3}, "Te 5p": {"electrons_per_atom": 4.6, "centre_eV": -1.58, "lower_mark_eV": -3.7, "upper_mark_eV": -0.3}}, "states_at_the_fermi_level_per_eV_per_atom": 0.62, "mean_states_per_eV_per_atom_in_ranges_from_the_fermi_level": {"−1.5 to 0 eV": 1.03, "−0.3 to 0 eV": 0.82, "0 to 0.3 eV": 0.36, "0 to 1.5 eV": 0.11}, "shares_at_the_fermi_level_percent": {"Te 5p": 83, "Ag 4d": 8, "Gd 5d": 5, "Gd 4f": 1, "the rest": 3}, "states_at_the_fermi_level_per_eV_per_atom_of_its_element": {"Ag 4d": 0.3, "Gd 5d": 0.17, "Gd 4f": 0.053, "Te 5s": 0.004, "Te 5p": 1.03}}, "ground_state": {"method": "r²SCAN+rVV10", "program": "our DFT code", "energy_above_hull_meV_per_atom": 63, "magnetic_order": "ferromagnetic", "kind_of_order_is_decided_in_this_method": false}, "notes_on_the_results": {"notes": ["Part of Gd 5d lies far down, among the s bands, which pull its lower mark down to −8.8 eV, and can pull its centre too, which comes out at −2.36 eV, so neither is given as a value.", "Within 1.5 eV of the Fermi level the density of states, per eV and atom and averaged over about 0.1 eV, is highest (1.29) at −1.30 eV. It stays above half of that from −2.12 to −0.03 eV, which reaches beyond those 1.5 eV. Within 1.5 eV of the Fermi level it is lowest (0.000) at +1.40 eV.", "The remaining notes are on the crystal's structure and ground state.", "The magnetic order is undecided, since the lowest states are too close to rank with confidence.", "r²SCAN+rVV10 can choose the wrong magnetic order in a metal."]}, "run_times": {"this_property": ["Our DFT code, r²SCAN+rVV10 single point with density of states, 2 runs (12 atoms, 1,536-point k-mesh for the density of states, spin-polarised): 6.6 min (243 k-points) and 16 min (845 k-points) on 16 vCPUs (Intel Xeon)."]}}